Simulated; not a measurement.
{"formula": "Rb2K2OsO4", "space_group": "C2/m", "property": "Bader charges", "method": {"name": "r²SCAN, with Bader's analysis of the density", "program": "our DFT code", "known_error": "In our tests on over 100 crystals, our DFT code's and VASP's mean charges of an element differed by 0.01 e in the median, and by about 0.3 e at most, in perchlorates, where our DFT code's match a calculation with all the electrons."}, "notes": ["A Bader charge is not an oxidation state: in a salt it's usually smaller, and in an alloy it also counts how the atoms share the space.", "Our own script averages the atoms' charges, and gives any maximum of the density on a bond between two like atoms of a non-metal or metalloid to those atoms.", "The values leave out spin–orbit coupling.", "The remaining notes are on the crystal's structure and ground state.", "The magnetic orders were compared without spin–orbit coupling, which is strong on Os, and can change which is lowest.", "r²SCAN can choose the wrong magnetic order, or give one to a crystal that really has none."], "caution": "The crystal's structure or ground state is in some doubt; see the notes after the results.", "structure": {"cell": {"a": 9.745, "b": 6.405, "c": 6.089, "beta": 108.2}, "sites": [["Rb", "4i", 0.3824, 0, 0.1604], ["K", "4i", 0.1952, 0, 0.5885], ["Os", "2a", 0, 0, 0], ["O", "8j", 0.1107, 0.2087, 0.1982]], "relaxed_in": "r²SCAN", "starting_structure": "a calculated one, made by putting other elements into a structure from the Materials Project or the Crystallography Open Database and relaxing it with the learned potential PET-OMat"}, "values": {"mean_charges_e": {"Rb": 0.82, "K": 0.82, "Os": 1.54, "O": -1.21}, "mean_basin_volumes_Å3": {"Rb": 26.1, "K": 20.3, "Os": 20.4, "O": 16.9}}, "ground_state": {"method": "r²SCAN", "program": "our DFT code", "energy_above_hull_meV_per_atom": 3, "magnetic_order": "antiferromagnetic", "kind_of_order_is_decided_in_this_method": false}, "notes_on_the_results": {"notes": ["The remaining notes are on the crystal's structure and ground state.", "The magnetic order is undecided, since the lowest states are too close to rank with confidence.", "The gap depends on the order: in r²SCAN and on the same k-points, another state, with a net moment of 2.0 μB per formula unit, has a gap that is 0.14 eV narrower.", "Without a U, the gap in r²SCAN of a compound with moments on an open d shell can be several times too narrow."]}, "run_times": {"this_property": ["Our DFT code, r²SCAN single point with Bader charges (18 atoms, 96 k-points, spin-polarised): 46 s on 16 vCPUs (Intel Xeon)."]}}